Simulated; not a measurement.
{"formula": "Y2Au3In", "space_group": "Fmmm", "property": "relaxed structure and formation energy", "method": {"name": "r²SCAN", "program": "our DFT code", "known_error": "On alloys and other crystals with few anions or none in our tests, it missed measured formation enthalpies by 0.05 eV per atom and volumes by 1.5% on average. Its competing phases and elements may have used any of our builds. Put on one zero, their energies agreed within 0.13 meV per atom in nine of ten, but about one magnetic run in fifty ended in another state."}, "notes": ["A learned potential took the relaxation's first steps, and DFT finished it. No distortion of lower symmetry was looked for, except any that an order of spins or orbitals brings, so the crystal may be unstable against one.", "The values with spin–orbit coupling rest on a further run, with no atom moved. All the others leave it out. In our tests on six compounds, our DFT code and VASP differed by 0.01 eV per atom on average in the coupling's effect on the formation energy.", "The hull is built from a list of measured and predicted phases of these elements, in the same method. Most of those were relaxed by a learned potential and then loosely by DFT, which in a few left the potential's cell as it was.", "In our tests the cohesive energies of 22 transition metals missed by 0.4 eV per atom on average, and a compound carries its elements' errors in proportion.", "The states at the Fermi level are averaged over about 0.1 eV.", "A label such as Y1 counts that element's sites, in the structure's order.", "The formation energy is relative to hcp Y (ferromagnetic in r²SCAN, unlike the real metal; the moments lower that metal by about 40 meV per Y atom), fcc Au and tetragonal In.", "Our list of phases has no other structure of this formula, so none was compared."], "structure": {"cell": {"a": 6.82, "b": 9.461, "c": 16.415}, "sites": [["Y", "8f", 0.25, 0.25, 0.25], ["Y", "8g", 0.2421, 0, 0], ["Au", "8i", 0, 0, 0.168], ["Au", "16m", 0, 0.2476, 0.4163], ["In", "8i", 0, 0, 0.334]], "relaxed_in": "r²SCAN", "before_relaxation": {"source": "a guess, made by putting other elements into a known structure and scaling its cell", "space_group": "Fmmm", "cell": {"a": 6.802, "b": 9.533, "c": 16.584}, "sites": [["Y", "8f", 0.25, 0.25, 0.25], ["Y", "8g", 0.2407, 0, 0], ["Au", "8i", 0, 0, 0.1666], ["Au", "16m", 0, 0.2496, 0.4173], ["In", "8i", 0, 0, 0.3339]]}}, "values": {"formation_energy_eV_per_atom": -0.801, "energy_above_hull_meV_per_atom": 92, "cohesive_energy_eV_per_atom": 4.29, "band_gap_eV": 0.0, "states_at_fermi_level_per_eV_per_atom": 0.49, "unenhanced_sommerfeld_coefficient_mJ_per_K2_per_mol_of_atoms": 1.15, "density_g_per_cm3": 11.08, "volume_Å3_per_atom": 22.07, "magnetic_order": "none", "formation_energy_with_spin_orbit_eV_per_atom": -0.828, "band_gap_with_spin_orbit_eV": 0.0, "states_at_fermi_level_with_spin_orbit_per_eV_per_atom": 0.47, "dimensions_of_bonding": 3, "is_polar": false, "nearest_neighbours_Å": {"Au–In": 2.7, "Y–Au": 3.21}, "neighbours": {"Y1": "8 Au (4 at 3.21 and 4 at 3.22 Å), 4 In at 3.23 Å and 2 Y at 3.41 Å", "Y2": "10 Au (4 at 3.21, 2 at 3.22 and 4 at 3.24 Å), 2 In at 3.24 Å and 2 Y at 3.30 and 3.52 Å", "Au1": "3 In (1 at 2.72 and 2 at 3.41 Å), 2 Au at 2.76 Å and 6 Y (4 at 3.21 and 2 at 3.22 Å)", "Au2": "1 In at 2.70 Å, 4 Au (1 at 2.75, 1 at 2.76 and 2 at 3.41 Å) and 6 Y (2 at 3.21, 2 at 3.22 and 2 at 3.24 Å)", "In": "5 Au (2 at 2.70, 1 at 2.72 and 2 at 3.41 Å) and 6 Y (4 at 3.23 and 2 at 3.24 Å)"}, "lowest_mixture_of_other_formulas": [{"formula": "YAu2", "space_group": "I4/mmm", "share_of_atoms": 0.5, "formation_energy_eV_per_atom": -0.919, "structure_is_from": "the Materials Project"}, {"formula": "YAuIn", "space_group": "P-62m", "share_of_atoms": 0.5, "formation_energy_eV_per_atom": -0.868, "structure_is_from": "the Materials Project"}], "energy_above_that_mixture_meV_per_atom": 92}, "notes_on_the_results": {"notes": ["No lower state came from starting with parallel or opposed spins."]}, "run_times": {"relaxation_and_ground_state": ["The learned potential PET-MAD, first guess at the structure, which DFT may not use (12 atoms): 17 s on 4 vCPUs (AMD EPYC).", "Our DFT code, r²SCAN single point, 8 runs (12 atoms): from 9 s (135 k-points, light settings) to 36 s (135 k-points, spin-polarised, light settings) on 4 vCPUs, summing to 3.0 min.", "Our DFT code, r²SCAN single point, 4 runs (spin-polarised, light settings): from 13 s to 48 s (both of those: 24 atoms, 72 k-points) on 16 vCPUs, summing to 1.9 min.", "Our DFT code, r²SCAN relaxation, 2 runs (12 atoms): 9 s (189 k-points, 5 steps) and 19 s (324 k-points, 4 steps) on 16 vCPUs.", "Our DFT code, r²SCAN single point with band energies (12 atoms, 189 k-points, bands at 147 k-points): 34 s on 16 vCPUs (Intel Xeon).", "Our DFT code, r²SCAN single point with density of states (12 atoms, 75 k-points, 600-point k-mesh for the density of states): 15 s on 16 vCPUs (Intel Xeon).", "Our DFT code, r²SCAN+SOC single point with density of states (12 atoms, 75 k-points, 600-point k-mesh for the density of states): 67 s on 16 vCPUs (Intel Xeon).", "Together these used 81 vCPU-minutes."]}}